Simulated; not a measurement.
{"formula": "In2Sn", "space_group": "I4/mmm", "property": "Mössbauer parameters", "of": {"nucleus": "119Sn"}, "method": {"name": "r²SCAN", "program": "dft", "known_error": "In our tests its isomer shifts missed 27 measured ones by 0.12 mm/s on average, and its splittings were typically a quarter off, and too large for tin(II)."}, "notes": ["The parameters are for atoms at rest. Velocities are for the γ ray of 23.87 keV. The splitting has the sign of eQVzz, for the excited level's tabulated quadrupole moment Q of −132 mb (Stone, IAEA, INDC(NDS)-0833, 2021).", "The isomer shift is against CaSnO₃ or SnO₂, from the density at the nucleus by a straight line that is fitted to the measured shifts of 27 sites. How well it ranks similar crystals hasn't been tested.", "Spin–orbit coupling is left out, which can move the gradients at and beside In and Sn. In our tests it moved some heavy elements' by next to nothing, and Bi's in Bi₂Se₃ by over half.", "The remaining notes are on the crystal's structure and ground state.", "r²SCAN puts grey tin, the reference for Sn, about 0.1 eV per atom too far below white tin, the metal (against the real difference in Mehl et al., arXiv:2010.07168). So a metal's formation energy can be about 0.1 eV too high for each Sn atom, as our fit to measured intermetallics also finds, with a wide scatter. That changes its energy above the hull only where elemental Sn is a competing phase."], "caution": "The crystal's structure or ground state is in some doubt; see the notes after the results.", "values": {"sites": {"Sn": {"isomer_shift_mm_per_s": 2.86, "quadrupole_splitting_mm_per_s": -0.33, "Vzz_1e21_V_per_m2": 3.93, "asymmetry": 0.0, "Vzz_axis": "along c"}}}, "structure": {"cell": {"a": 3.232, "c": 15.382}, "sites": [["In", "4e", 0, 0, 0.3334], ["Sn", "2a", 0, 0, 0]], "relaxed_in": "r²SCAN", "starting_structure": "a calculated one from the Alexandria database"}, "ground_state": {"method": "r²SCAN", "program": "dft", "energy_above_hull_meV_per_atom": 79, "magnetic_order": "none"}, "notes_on_the_results": {"notes": ["By Löwdin's projections, Sn's valence shell holds 1.62 s and 2.27 p electrons, of which the p orbital along the axis of Vzz holds 0.73 electrons, and the two across it 0.77 each on average. These counts move charge from anions to cations, so they compare only between sites with like neighbours, and to about 0.03 electron. In our tests an imbalance of under 0.2 electron followed the gradient poorly. In a few test crystals an s electron was worth about +3.6 mm/s of shift, and a p electron −0.4.", "The remaining notes are on the crystal's structure and ground state.", "The crystal's relaxation began in space group Fmmm with 3 atoms in the primitive cell, and ended within 0.03 Å of the higher symmetry of space group I4/mmm.", "Another structure of this formula, one from Alexandria in space group Cmmm, lies 17 meV per atom below the crystal."]}, "run_times": {"this_property": ["r²SCAN single point with electric field gradients, 2 runs (3 atoms): 10 s (5,400 k-points) and 17 s (12,500 k-points) on 16 vCPUs (AMD EPYC).", "r²SCAN single point (3 atoms, 2,700 k-points): 23 s on 4 vCPUs (AMD EPYC).", "Together these used 8.7 vCPU-minutes."]}}